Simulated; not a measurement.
{"formula": "Rb2HgBr", "space_group": "Cmcm", "property": "electric field gradients and quadrupole couplings", "method": {"name": "r²SCAN+rVV10", "program": "dft", "known_error": "These runs use's own PAW data, which differ from the ground state's."}, "notes": ["The gradients are for atoms at rest. Vzz is the tensor's principal value of largest size. A coupling is the size of eQVzz/h, for the isotope's tabulated quadrupole moment Q (Stone, IAEA, INDC(NDS)-0833, 2021). A site's number counts its element's sites in the structure's order.", "Spin–orbit coupling is left out, which can move the gradients at and beside Hg. In our tests it moved some heavy elements' by next to nothing, and Bi's in Bi₂Se₃ by over half.", "We haven't compared a gradient at Hg with measurement, so the known error doesn't cover it."], "caution": "Some of these results are doubtful; see the notes after them.", "values": {"sites": {"Rb1": {"Vzz_1e21_V_per_m2": 1.77, "asymmetry": 0.25, "isotope": "87Rb", "quadrupole_coupling_size_MHz": 5.71, "highest_NQR_line_MHz": 2.88}, "Rb2": {"Vzz_1e21_V_per_m2": 1.25, "asymmetry": 0.0, "isotope": "87Rb", "quadrupole_coupling_size_MHz": 4.03, "highest_NQR_line_MHz": 2.02}, "Hg": {"Vzz_1e21_V_per_m2": 15.3, "asymmetry": 0.9, "Vzz_axis": "along a", "isotope": "201Hg", "quadrupole_coupling_size_MHz": 143, "highest_NQR_line_MHz": 80.5}, "Br": {"Vzz_1e21_V_per_m2": -1.31, "asymmetry": 0.12, "isotope": "79Br", "quadrupole_coupling_size_MHz": 9.75, "highest_NQR_line_MHz": 4.89}}}, "structure": {"cell": {"a": 4.925, "b": 27.71, "c": 4.915}, "sites": [["Rb", "4c", 0, 0.0702, 0.25], ["Rb", "4c", 0, 0.3148, 0.25], ["Hg", "4c", 0, 0.4707, 0.25], ["Br", "4c", 0, 0.1923, 0.25]], "relaxed_in": "r²SCAN+rVV10", "starting_structure": "a calculated one from the Alexandria database"}, "ground_state": {"method": "r²SCAN+rVV10", "program": "dft", "energy_above_hull_meV_per_atom": 41, "magnetic_order": "none"}, "notes_on_the_results": {"notes": ["At Hg, a coarser mesh of k-points changes the gradient by 19%.", "At Rb1, Rb2 and Br, a coarser mesh of k-points may change the gradient by up to a quarter, or by 0.04 × 10²¹ V/m² where it is small.", "Where the asymmetry is near 1, Vzz's sign and axis say little."]}, "run_times": {"this_property": ["r²SCAN+rVV10 single point with electric field gradients (8 atoms, 1,152 k-points): 67 s on 4 vCPUs (Intel Xeon).", "r²SCAN+rVV10 single point with electric field gradients on a coarser k-mesh as a check (8 atoms, 640 k-points): 83 s on 4 vCPUs (Intel Xeon).", "Together these used 10 vCPU-minutes."]}}